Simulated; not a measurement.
{"formula": "KCuInCl6", "space_group": "C2", "property": "band gap", "method": {"name": "HSE06, without phonons or spin–orbit coupling", "program": "dft", "known_error": "In our tests on 44 magnetic insulators of 3d metals, HSE06 missed the measured gap, mostly an edge of absorption, by 0.7 eV on average, and was usually too wide."}, "notes": ["The least direct gap is taken within one spin.", "HSE06's band edges were sought on its k-mesh, at points where the ground state's bands lie at or near their edges, and where its own levels pointed to a narrower gap. So a place that symmetry doesn't fix is usually taken from those bands, and is only rough.", "Excitations within a partly filled d shell can absorb light far below this gap.", "HSE06 with spin–orbit coupling isn't set up here for magnets.", "Spin–orbit coupling, which is left out, may change this gap.", "Coordinates of k are in the reciprocal axes of the conventional cell.", "The remaining notes are on the crystal's structure and ground state.", "r²SCAN+rVV10 can choose the wrong magnetic order, or give one to a crystal that really has none."], "caution": "The crystal's structure or ground state is in some doubt; see the notes after the results.", "values": {"band_gap_eV": 2.93, "gap_type": "between opposite spins", "valence_top_at": "Γ", "conduction_bottom_at": "zone-boundary point k = (0, 1, 0.5)", "least_direct_gap_eV": 3.08, "least_direct_gap_at": "near k = (0, 0.72, 0.5)", "band_gap_with_spin_orbit_eV": null, "sizes_of_the_largest_moments_within_atomic_spheres_μB": {"Cu": 0.68}}, "structure": {"cell": {"a": 6.735, "b": 10.647, "c": 6.743, "beta": 94.92}, "sites": [["K", "2a", 0, 0, 0], ["Cu", "2b", 0, 0.6866, 0.5], ["In", "2b", 0, 0.3421, 0.5], ["Cl", "4c", 0.1242, 0.531, 0.7116], ["Cl", "4c", 0.182, 0.2038, 0.7417], ["Cl", "4c", 0.1812, 0.836, 0.6859]], "relaxed_in": "r²SCAN+rVV10", "starting_structure": "a calculated one from the Alexandria database"}, "ground_state": {"method": "r²SCAN+rVV10", "program": "dft", "energy_above_hull_meV_per_atom": 24, "band_gap_eV": 1.07, "magnetic_order": "ferromagnetic", "kind_of_order_is_decided_in_this_method": false}, "notes_on_the_results": {"notes": ["The valence top is in the majority spin, and the conduction bottom in the other.", "The remaining notes are on the crystal's structure and ground state.", "The magnetic order is undecided, since the lowest states are too close to rank with confidence.", "The gap depends on the order: in r²SCAN+rVV10 and on the same k-points, another state, with opposed spins and no net moment, has a gap that is 0.07 eV wider."]}, "run_times": {"this_property": ["HSE06 single point with band energies (9 atoms, 32 k-points, bands at 3 k-points, spin-polarised): 43 s on 16 vCPUs (Intel Xeon)."]}}